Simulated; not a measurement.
{"fragment": "H", "formula": "H", "covered_by": "Si*, 22 in the cell, or 14.1 a nm²", "face": "CoSi(100)", "about": "Part of a network of reactions for the thermal atomic layer deposition of CoSi on itself. The slab was cut from the crystal at rev-vdW-DF2's lattice (a = 4.419 Å), and is 7.5 Å thick, with its lowest 50% of atoms held and Co and Si outermost. In rev-vdW-DF2 it had the lowest surface energy, by only 1 to 3%, of 29 endings of 6 low-index faces that aren't polar, each in its smallest cell, at chemical potentials midway between those of the film's equilibria with its two neighbouring solids. In rev-vdW-DF2's tests of this slab with Cl, CO and an adatom, a finer k-mesh than the energies' moved an energy of adsorption by up to 0.008 eV (0.5%), a wider cell (where the site was the same) by 0.005 eV (0.3%), and more held layers by 0.01 eV (0.7%), where the percentages are of those energies' mean size. The clean slab has no moment in rev-vdW-DF2, but r²SCAN+rVV10 has a magnetic state that is 20 meV an atom lower, which isn't used.", "method": "Plane-wave PAW DFT in our DFT code. rev-vdW-DF2 made the structures and vibrations, from starts that learned potentials proposed, and r²SCAN+rVV10, optB88-vdW and RPBE are single points on those structures. optB88-vdW is close kin to rev-vdW-DF2, so their agreement shows little. RPBE has no dispersion, so it binds large fragments too weakly, to the slab and to each other. A star marks what is adsorbed. Energies are electronic, with no zero-point energy unless they say so. PET-MAD ran with D3 dispersion. The slab is Co64Si64, with its lowest 64 atoms held, in a cell of 1.56 nm² by 25 Å, with a dipole correction. Its k-mesh is 2×2 shifted for structures and 2×2 shifted for energies, which are extrapolated from a Gaussian smearing of 0.2 eV. Each energy had a search for lower electronic states. rev-vdW-DF2's also tested for a magnet, and the other methods have spin only where it found one. In a bond or a structure the slab's atoms are marked (s) and the layer's (l), and z is from the slab's highest atom under the layer alone. Atoms count as bonded within 1.22 times the sum of their covalent radii plus 0.1 Å, and hollows of different stacking aren't told apart. Wavenumbers are with the slab held still, so by the reduced mass the stretch of a bond to one of its atoms is too low, by up to about half where that atom is much the lighter. The layer is held still too, so the stretch of a heavy atom's bond to one of its light atoms can be several times too low. The layer serves as the surface. Its atoms stay near their places in the lowest arrangement found in which all touch the slab, and none of the slab's moves by over about 1.8 Å. Each energy is taken against that layer alone. Whatever the equation names is added to the whole layer. Whether such a layer would form, or last at a process's temperature, isn't tested here.", "the_layer_alone_in_rev-vdW-DF2": {"copies_by_their_bonds": {"Si to 1 Co and 1 Si": 10, "Si to 2 Co and 2 Si": 4, "Si to 2 Co and 3 Si": 2, "Si to 1 Co": 2, "Si to 2 Co and 1 Si": 2, "Si to 1 Si": 2}, "contacts_of_bonding_length_between_copies": {"Si–Si": 30}}, "known_errors": ["Against 9 binding energies of H, O and small molecules on Ru, Rh and Ir, derived from measurements, the mean absolute error was 0.33 eV (29% of the mean size) in rev-vdW-DF2, 0.49 (43%) in r²SCAN+rVV10, 0.33 (29%) in optB88-vdW and 0.29 (25%) in RPBE. In rev-vdW-DF2, all of them were too strong. RPBE's error is mostly that of NH₃ and two alkanes, which it binds too weakly or not at all. In rev-vdW-DF2, 7 differences between them of over 0.2 eV (0.61 on average) were 25% off, and 100% had the right sign. So rev-vdW-DF2 missed our pass mark (0.2 eV and 25%, with differences under 50% off and 85% right in sign). Trends between faces are barely tested. No measured case had a halogen, a precursor or a large ligand, or was on Mo or a compound.", "That check is of clean faces. Among spectators only two values were checked, water's binding among O on Ru and CO's barrier to burning among O on Rh (with 0.44 of a layer, against the measured 0.5), and the mean absolute error was 0.18 eV (20% of the mean size) in rev-vdW-DF2, 0.33 (37%) in r²SCAN+rVV10, 0.18 (21%) in optB88-vdW and 0.27 (30%) in RPBE. These are too few for a pass.", "A lower arrangement may exist. A fragment that is no step's reactant has seldom had such a start.", "Of 161 random states and tops on covered faces, a search twice as long from another seed found one lower by over 0.1 eV for 29 (18%), by 1.12 eV at most, and only a higher one for 25. It found one for 1 of the 2 that had none.", "In 14 random cases with no spin in the narrower cells, VASP's r²SCAN+rVV10 gave the saddles' heights over their two ends within 0.008 eV of this program's on average (1.0% of their mean size), and 0.04 eV at worst."], "search": "The learned potential PET-MAD relaxed 32 starts. Another learned potential relaxed the lowest again, with more starts. DFT relaxed 3 of the proposed structures.", "reaction": "0.5 H2(g) → H*", "its_energy_eV": {"covered": {"rev-vdW-DF2": -0.45, "r²SCAN+rVV10": -0.48, "optB88-vdW": -0.5, "RPBE": -0.38, "range": "0.12 eV, 27% of their mean size (0.05 eV without RPBE)", "signs": "agree"}, "clean": {"rev-vdW-DF2": -0.22, "r²SCAN+rVV10": -0.29, "optB88-vdW": -0.19, "RPBE": -0.12}}, "rise_from_the_clean_face_eV": {"rev-vdW-DF2": -0.23, "r²SCAN+rVV10": -0.2, "optB88-vdW": -0.3, "RPBE": -0.27, "range": "0.10 eV, 40% of their mean size (0.10 eV without RPBE)", "signs": "agree"}, "in_rev-vdW-DF2": {"bonded": "H to 1 Si", "bonded_on_the_clean_face": "H to 1 Co and 1 Si", "bonds_to_the_slab_Å": {"H1–Si(l)": [1.51]}, "bader_charge_e": -0.62, "work_function_eV": {"the_layer_alone": 4.49, "with_it": 4.48}, "wavenumbers_cm-1": "532 576 2034", "structure_Å": "H1 0.00 0.00 4.23; Si(l) 0.08 0.13 2.74"}, "notes": ["Some of the clean face's values are from a cell of another width."], "run_times": ["a search for a fragment's layers with the learned potential PET-MAD (160 atoms): 7,965 s on 16 vCPUs (AMD EPYC).", "anneals by molecular dynamics, and relaxations with a learned potential, and not DFT (150 atoms): 121 s on one shared H100.", "relaxations with a learned potential, and not DFT, 2 runs (150 to 151 atoms): 2 to 7 s each on one shared H100.", "rev-vdW-DF2 relaxation of a slab in our DFT code, 8 runs (150 to 151 atoms): 132 to 317 s each on 16 vCPUs (AMD EPYC, Intel Xeon).", "rev-vdW-DF2 single point on a slab in our DFT code, with a search for lower electronic states, 4 runs (150 to 151 atoms): 62 to 1,070 s each on 16 vCPUs (AMD EPYC, Intel Xeon).", "a search for a fragment's poses with the learned potential PET-MAD (151 atoms): 141 s on 16 vCPUs (AMD EPYC).", "r²SCAN+rVV10 single point on a slab in our DFT code, with a search for lower electronic states, 2 runs (150 to 151 atoms): 282 to 301 s each on 16 vCPUs (AMD EPYC, Intel Xeon).", "optB88-vdW single point on a slab in our DFT code, with a search for lower electronic states, 2 runs (150 to 151 atoms): 74 to 180 s each on 16 vCPUs (AMD EPYC, Intel Xeon).", "RPBE single point on a slab in our DFT code, with a search for lower electronic states, 2 runs (150 to 151 atoms): 51 to 63 s each on 16 vCPUs (AMD EPYC, Intel Xeon).", "rev-vdW-DF2 force constants of an adsorbate by finite differences in our DFT code (151 atoms): 175 s on 16 vCPUs (AMD EPYC)."]}